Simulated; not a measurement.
{"material": "amorphous Lu₀.₈Hf₀.₂O₁.₆ on monolayer WS₂", "family": "amorphous insulators on monolayer channels", "design": {"channel": "WS2", "host": "Lu", "guest": "Hf", "share": 0.2, "nitrogen": 0}, "what": "one periodic stack of amorphous Lu₀.₈Hf₀.₂O₁.₆ and monolayer WS₂, with two interfaces", "formula": "Hf8Lu32W12H8O68S24", "method": "A stack is periodic, with one perfect trigonal prismatic sheet of 12 formula units between the two faces of a film of the insulator. The film was melted and quenched alone by the learned potential PET-MAD, with every mass set to 25 u, and four hydrogens on each face, which extra anions balance (two H₂O in an oxide). Restraints kept it within 21 Å, the anions apart, and each hydrogen on an anion near its face. That potential, with D3's dispersion, laid the sheet on the film and set the stack's height. Then r²SCAN+rVV10 relaxed its atoms for up to about eight steps at Γ, and r²SCAN at one other k-point lined up the sheet and the film's middle by the potentials at their atoms. The insulator's edges are medians over 6 cells of the glass alone, which PET-MAD quenched and r²SCAN relaxed. They are from PBE0 with 1/ε∞ of exact exchange, in one snapshot of PET-MAD's zero-point and 300 K vibrations. The sheet is cut from the 2H crystal, as r²SCAN+rVV10 relaxes that. Its edges are the free sheet's in HSE06, each moved as spin–orbit coupling moves r²SCAN's. The code is our DFT code, but for the crystal, the spin–orbit shifts and the glass's ε∞, which are VASP's.", "check_against_measurements": {"summary": "This method failed its check, against 20 barriers for holes by photoemission on MoS₂ and WS₂ of one or more layers. A change of insulator was 1.31 eV off (root mean square), where 0.5 was allowed and predicting no change gives 1.28. The values were 1.0 eV off, and the worst, one each of TiO₂ and ZnO, 2.5 eV. Three changes of channel on silica were 0.95 eV off, against 0.57. Six conduction edges by internal photoemission were from 0.4 eV too low to 1.4 eV too high. These figures are from before hydrogen was tethered to the anions in the melt. The channel's gap, which the barrier for electrons subtracts, is unchecked, as are the density, the permittivity and the bonds.", "properties": {}}, "caveats": ["The barriers rest on the dipoles of the film's faces, which the potential and the assumed amount of hydrogen set, and the standard errors leave that out. The potential feels no long-range field, and nothing keeps a film unpolarised. So a stack's barriers are for the film's middle, between faces whose own can differ by 2 eV. An insulator that is grown on a sheet may meet it quite differently, and its screening of the sheet's gap isn't included.", "A stack has a gap if r²SCAN gives it over 0.3 eV at its one k-point. The others are averaged in, and the mean is unsound if they are the majority.", "By our own rule, a cell is partly crystallised if its cations' strongest Bragg peak is over half a perfect crystal's. Glassy ones have 0.15 to 0.4 of it, and some lie between.", "The hybrid's gaps of these glasses can miss those of real films by about 2 eV either way. Silica's is 9.9 eV against a measured 8.9 (Afanas'ev and Stesmans, 2000).", "The quick quench leaves defects in some films, such as molecules of water, or silicon with under four anions."], "this_stack": {"electron_barrier_ev": 2.185, "hole_barrier_ev": 1.539, "r2scan_gap_at_one_k_point_ev": 2.33}, "mean_of_all_stacks": {"electron_barrier_ev": 2.719, "hole_barrier_ev": 1.005, "percent_with_a_gap": 100.0}, "partly_crystallised": false, "strongest_bragg_peak_of_the_cations": 0.42, "closest_pair_across_without_hydrogen": {"atoms": "S–O", "angstrom": 2.76}, "hydrogens_on_no_anion": 0, "oxygens_with_two_or_more_hydrogens": 1, "quench_ps": 14.4, "structure_from_learned_potential": {"lattice_angstrom": [[10.97, 0.0, 0.0], [-5.485, 9.5, 0.0], [0.0, 0.0, 24.481]], "sites_fractional": [["W", 0.1775, 0.6699, 0.0583], ["S", 0.8434, 0.3363, 0.9946], ["S", 0.844, 0.3382, 0.1222], ["W", 0.3419, 0.0027, 0.0588], ["S", 0.0126, 0.6707, 0.9949], ["S", 0.0104, 0.6705, 0.122], ["W", 0.1767, 0.1705, 0.0587], ["S", 0.8438, 0.8388, 0.995], ["S", 0.8428, 0.836, 0.1221], ["W", 0.3433, 0.5028, 0.0579], ["S", 0.0105, 0.1703, 0.9948], ["S", 0.0107, 0.1713, 0.1226], ["W", 0.5106, 0.8371, 0.0579], ["S", 0.177, 0.5033, 0.9942], ["S", 0.1779, 0.5039, 0.122], ["W", 0.5082, 0.3355, 0.0577], ["S", 0.1762, 0.004, 0.9947], ["S", 0.1759, 0.0033, 0.1225], ["W", 0.6767, 0.6714, 0.0577], ["S", 0.3425, 0.3357, 0.9943], ["S", 0.3446, 0.3379, 0.1221], ["W", 0.8443, 0.0047, 0.059], ["S", 0.5094, 0.6695, 0.994], ["S", 0.5101, 0.6704, 0.1214], ["W", 0.677, 0.1709, 0.0589], ["S", 0.3442, 0.8383, 0.9943], ["S", 0.3443, 0.8368, 0.1219], ["W", 0.8457, 0.5041, 0.0579], ["S", 0.5077, 0.1669, 0.9954], ["S", 0.5096, 0.1708, 0.1222], ["W", 0.0104, 0.8369, 0.0584], ["S", 0.6775, 0.5041, 0.9947], ["S", 0.677, 0.5036, 0.1203], ["W", 0.0106, 0.337, 0.0584], ["S", 0.6789, 0.006, 0.9957], ["S", 0.676, 0.0035, 0.1224], ["O", 0.3409, 0.7456, 0.4191], ["Lu", 0.4754, 0.4676, 0.5499], ["O", 0.3851, 0.4278, 0.3556], ["Lu", 0.2138, 0.5921, 0.5605], ["O", 0.7435, 0.235, 0.5381], ["O", 0.6867, 0.182, 0.7737], ["O", 0.1827, 0.0059, 0.6312], ["O", 0.6299, 0.2952, 0.8923], ["O", 0.3437, 0.9003, 0.6903], ["Lu", 0.4047, 0.9182, 0.8669], ["O", 0.8284, 0.974, 0.7615], ["O", 0.7064, 0.5489, 0.5294], ["O", 0.069, 0.6599, 0.5157], ["O", 0.6909, 0.7135, 0.8303], ["Lu", 0.7424, 0.5982, 0.6489], ["O", 0.6438, 0.4322, 0.7969], ["O", 0.8542, 0.16, 0.4258], ["O", 0.6058, 0.6887, 0.5958], ["Lu", 0.3261, 0.9581, 0.4109], ["O", 0.83, 0.7555, 0.452], ["Lu", 0.5768, 0.5774, 0.3192], ["O", 0.3608, 0.5628, 0.7733], ["Lu", 0.2153, 0.1651, 0.5029], ["Lu", 0.3621, 0.219, 0.6563], ["Hf", 0.3263, 0.7223, 0.7455], ["O", 0.0104, 0.8353, 0.7856], ["Hf", 0.7998, 0.3968, 0.7814], ["O", 0.5242, 0.6446, 0.4846], ["Lu", 0.4732, 0.6517, 0.8499], ["Lu", 0.8514, 0.9426, 0.413], ["O", 0.0445, 0.1679, 0.6891], ["Hf", 0.4732, 0.0653, 0.7425], ["Lu", 0.3315, 0.5237, 0.4249], ["O", 0.1087, 0.7944, 0.4121], ["Lu", 0.0728, 0.697, 0.84], ["O", 0.6459, 0.6495, 0.7152], ["O", 0.5265, 0.4367, 0.6341], ["O", 0.2925, 0.4518, 0.596], ["O", 0.3561, 0.3613, 0.4657], ["O", 0.9097, 0.8121, 0.6822], ["Lu", 0.6898, 0.2254, 0.6311], ["O", 0.4835, 0.1483, 0.3647], ["Lu", 0.1606, 0.3426, 0.7593], ["O", 0.8478, 0.5328, 0.7207], ["O", 0.9574, 0.3318, 0.7673], ["O", 0.2728, 0.0575, 0.7398], ["O", 0.8657, 0.4512, 0.4437], ["O", 0.0633, 0.1748, 0.5684], ["Lu", 0.0005, 0.5147, 0.6736], ["Hf", 0.8245, 0.1381, 0.7311], ["O", 0.7806, 0.9652, 0.5842], ["O", 0.1249, 0.7042, 0.6304], ["O", 0.6009, 0.576, 0.24], ["Lu", 0.6857, 0.2212, 0.4083], ["O", 0.4, 0.7942, 0.5578], ["O", 0.1367, 0.4616, 0.3777], ["O", 0.5732, 0.31, 0.4562], ["O", 0.4638, 0.899, 0.7844], ["O", 0.5296, 0.0338, 0.4554], ["O", 0.807, 0.4548, 0.6199], ["Lu", 0.1215, 0.8504, 0.7045], ["Lu", 0.7058, 0.5425, 0.8732], ["Lu", 0.8685, 0.1228, 0.5183], ["O", 0.6731, 0.7936, 0.3532], ["O", 0.1779, 0.4738, 0.6874], ["O", 0.3423, 0.3395, 0.721], ["O", 0.2063, 0.9006, 0.8741], ["Lu", 0.0988, 0.5982, 0.4309], ["O", 0.2002, 0.2295, 0.8211], ["Lu", 0.4945, 0.829, 0.4798], ["O", 0.8868, 0.497, 0.8483], ["O", 0.556, 0.8556, 0.891], ["O", 0.4784, 0.4704, 0.8715], ["Lu", 0.7319, 0.5347, 0.4418], ["O", 0.2683, 0.982, 0.5099], ["Lu", 0.2821, 0.8988, 0.5958], ["O", 0.6499, 0.0408, 0.6842], ["Lu", 0.1801, 0.0304, 0.8186], ["O", 0.8886, 0.2705, 0.6629], ["O", 0.0191, 0.4208, 0.5841], ["O", 0.8014, 0.2535, 0.3293], ["Hf", 0.4312, 0.2908, 0.3957], ["O", 0.9136, 0.7169, 0.8925], ["O", 0.918, 0.8121, 0.5644], ["Hf", 0.7336, 0.7684, 0.5304], ["O", 0.6404, 0.4624, 0.365], ["O", 0.1881, 0.502, 0.4854], ["Lu", 0.9884, 0.2637, 0.3597], ["O", 0.0022, 0.0262, 0.4777], ["Lu", 0.973, 0.979, 0.6244], ["O", 0.5399, 0.2224, 0.6878], ["O", 0.2564, 0.1131, 0.4173], ["O", 0.126, 0.6754, 0.7492], ["O", 0.43, 0.1288, 0.8225], ["O", 0.0169, 0.0848, 0.3539], ["Lu", 0.5677, 0.8774, 0.6226], ["O", 0.4349, 0.729, 0.6788], ["Lu", 0.4256, 0.3325, 0.8031], ["O", 0.7174, 0.919, 0.4823], ["Lu", 0.5101, 0.1533, 0.5216], ["Hf", 0.8061, 0.7872, 0.7619], ["O", 0.391, 0.2389, 0.5616], ["Lu", 0.874, 0.4678, 0.5391], ["Hf", 0.0919, 0.3156, 0.6287], ["Lu", 0.4374, 0.5411, 0.6807], ["O", 0.2809, 0.7008, 0.8452], ["Lu", 0.0428, 0.8351, 0.4888], ["O", 0.5073, 0.0459, 0.5938], ["H", 0.6584, 0.8492, 0.3264], ["H", 0.7702, 0.2827, 0.2981], ["H", 0.6198, 0.5625, 0.2031], ["H", 0.1039, 0.089, 0.3659], ["H", 0.6538, 0.9079, 0.9004], ["H", 0.935, 0.8059, 0.9076], ["H", 0.5617, 0.2265, 0.865], ["H", 0.7052, 0.2763, 0.8992]]}, "structure_after_r2scan": {"lattice_angstrom": [[10.97, 0.0, 0.0], [-5.485, 9.5, 0.0], [0.0, 0.0, 24.481]], "sites_fractional": [["W", 0.1745, 0.6513, 0.0594], ["S", 0.8418, 0.3174, 0.9954], ["S", 0.8416, 0.3194, 0.1235], ["W", 0.3395, 0.9837, 0.0603], ["S", 0.0097, 0.6526, 0.995], ["S", 0.0077, 0.6511, 0.1234], ["W", 0.1747, 0.1518, 0.0599], ["S", 0.8414, 0.8203, 0.9955], ["S", 0.8405, 0.8174, 0.1238], ["W", 0.3415, 0.4846, 0.0591], ["S", 0.0081, 0.1515, 0.9957], ["S", 0.0085, 0.1526, 0.124], ["W", 0.5081, 0.8182, 0.0593], ["S", 0.1744, 0.4847, 0.995], ["S", 0.1753, 0.485, 0.1235], ["W", 0.5062, 0.3166, 0.0585], ["S", 0.1741, 0.9852, 0.9957], ["S", 0.173, 0.9842, 0.1241], ["W", 0.6742, 0.6529, 0.059], ["S", 0.3397, 0.3172, 0.9947], ["S", 0.3424, 0.3189, 0.1235], ["W", 0.8418, 0.9856, 0.0602], ["S", 0.5071, 0.6514, 0.9949], ["S", 0.5077, 0.6516, 0.1233], ["W", 0.674, 0.1522, 0.0597], ["S", 0.3414, 0.8189, 0.9953], ["S", 0.3412, 0.8172, 0.1237], ["W", 0.8429, 0.4856, 0.0586], ["S", 0.5038, 0.1468, 0.996], ["S", 0.5069, 0.152, 0.1238], ["W", 0.0074, 0.8178, 0.0594], ["S", 0.6745, 0.4862, 0.995], ["S", 0.6745, 0.4842, 0.1215], ["W", 0.0082, 0.3184, 0.0596], ["S", 0.6761, 0.9868, 0.9963], ["S", 0.674, 0.9851, 0.1238], ["O", 0.3479, 0.7773, 0.4066], ["Lu", 0.471, 0.4796, 0.5441], ["O", 0.3993, 0.452, 0.351], ["Lu", 0.224, 0.6118, 0.5712], ["O", 0.726, 0.2414, 0.5433], ["O", 0.693, 0.1593, 0.776], ["O", 0.1795, 0.0146, 0.6352], ["O", 0.6463, 0.2851, 0.9023], ["O", 0.3515, 0.9024, 0.6894], ["Lu", 0.4021, 0.8999, 0.8633], ["O", 0.8039, 0.9476, 0.7422], ["O", 0.7104, 0.5619, 0.5316], ["O", 0.0667, 0.6735, 0.5193], ["O", 0.6884, 0.7002, 0.8244], ["Lu", 0.7503, 0.6252, 0.6301], ["O", 0.6445, 0.3998, 0.8057], ["O", 0.8486, 0.1758, 0.4302], ["O", 0.598, 0.6973, 0.5913], ["Lu", 0.3264, 0.9717, 0.4058], ["O", 0.8278, 0.773, 0.4511], ["Lu", 0.5977, 0.5951, 0.3177], ["O", 0.3665, 0.5564, 0.7647], ["Lu", 0.2044, 0.177, 0.4992], ["Lu", 0.3771, 0.2207, 0.6474], ["Hf", 0.3266, 0.717, 0.7408], ["O", 0.0132, 0.8425, 0.7866], ["Hf", 0.8073, 0.3713, 0.7919], ["O", 0.5416, 0.6596, 0.478], ["Lu", 0.4685, 0.6365, 0.8416], ["Lu", 0.8395, 0.9582, 0.4145], ["O", 0.0312, 0.1694, 0.6874], ["Hf", 0.484, 0.0593, 0.7431], ["Lu", 0.3474, 0.5483, 0.419], ["O", 0.1071, 0.808, 0.4151], ["Lu", 0.063, 0.6796, 0.8363], ["O", 0.6539, 0.6354, 0.7071], ["O", 0.538, 0.4373, 0.6252], ["O", 0.2954, 0.4635, 0.596], ["O", 0.3428, 0.3774, 0.4611], ["O", 0.9195, 0.805, 0.6798], ["Lu", 0.6846, 0.256, 0.6375], ["O", 0.4876, 0.168, 0.3645], ["Lu", 0.1677, 0.3399, 0.7575], ["O", 0.8647, 0.5259, 0.741], ["O", 0.9616, 0.3145, 0.7688], ["O", 0.285, 0.0607, 0.7459], ["O", 0.867, 0.4646, 0.4467], ["O", 0.0631, 0.176, 0.5709], ["Lu", 0.0004, 0.528, 0.6816], ["Hf", 0.8303, 0.1355, 0.7242], ["O", 0.7795, 0.9742, 0.5855], ["O", 0.1343, 0.707, 0.6307], ["O", 0.6226, 0.5852, 0.2374], ["Lu", 0.6829, 0.237, 0.413], ["O", 0.4102, 0.8329, 0.5621], ["O", 0.1364, 0.4682, 0.3911], ["O", 0.5647, 0.3271, 0.4577], ["O", 0.4712, 0.8842, 0.7819], ["O", 0.5146, 0.0432, 0.457], ["O", 0.827, 0.483, 0.6235], ["Lu", 0.1332, 0.8661, 0.7077], ["Lu", 0.6883, 0.5274, 0.8726], ["Lu", 0.8646, 0.1399, 0.5236], ["O", 0.6716, 0.8083, 0.3522], ["O", 0.1722, 0.4801, 0.6859], ["O", 0.3321, 0.3293, 0.7104], ["O", 0.2014, 0.8748, 0.8758], ["Lu", 0.1132, 0.6249, 0.437], ["O", 0.214, 0.2265, 0.8163], ["Lu", 0.4735, 0.8289, 0.4792], ["O", 0.8914, 0.4678, 0.8608], ["O", 0.5455, 0.8303, 0.8929], ["O", 0.4697, 0.4563, 0.8641], ["Lu", 0.7333, 0.5511, 0.4439], ["O", 0.2551, 0.9952, 0.5117], ["Lu", 0.2719, 0.9093, 0.5949], ["O", 0.648, 0.0605, 0.6792], ["Lu", 0.1899, 0.0248, 0.8245], ["O", 0.8914, 0.2898, 0.66], ["O", 0.0243, 0.4087, 0.5664], ["O", 0.7986, 0.2724, 0.3341], ["Hf", 0.4311, 0.3065, 0.3941], ["O", 0.9011, 0.6995, 0.8896], ["O", 0.9061, 0.8158, 0.5666], ["Hf", 0.7298, 0.7896, 0.5273], ["O", 0.6482, 0.4749, 0.3661], ["O", 0.27, 0.6095, 0.4892], ["Lu", 0.9832, 0.2798, 0.3649], ["O", 0.9867, 0.0343, 0.4803], ["Lu", 0.9719, 0.9858, 0.6276], ["O", 0.5447, 0.2449, 0.704], ["O", 0.2531, 0.1282, 0.4139], ["O", 0.1334, 0.6881, 0.7481], ["O", 0.437, 0.1071, 0.8262], ["O", 0.0123, 0.1025, 0.3585], ["Lu", 0.5681, 0.8853, 0.6244], ["O", 0.4354, 0.7233, 0.6738], ["Lu", 0.4317, 0.3075, 0.7871], ["O", 0.7027, 0.937, 0.4839], ["Lu", 0.4977, 0.1661, 0.5227], ["Hf", 0.8057, 0.7734, 0.7559], ["O", 0.3743, 0.255, 0.5549], ["Lu", 0.877, 0.4747, 0.5401], ["Hf", 0.0888, 0.3235, 0.6273], ["Lu", 0.4441, 0.5376, 0.6759], ["O", 0.2754, 0.6822, 0.8384], ["Lu", 0.0367, 0.8459, 0.4909], ["O", 0.4757, 0.1026, 0.6054], ["H", 0.6426, 0.8612, 0.3294], ["H", 0.7636, 0.3055, 0.3051], ["H", 0.6194, 0.5306, 0.2063], ["H", 0.099, 0.1057, 0.3713], ["H", 0.6459, 0.892, 0.8921], ["H", 0.917, 0.7939, 0.8902], ["H", 0.5837, 0.2254, 0.8726], ["H", 0.7472, 0.3282, 0.8913]]}, "definitions": "The barrier for holes is the channel's valence edge less the insulator's, and that for electrons is the insulator's conduction edge less the channel's. By our own rule, the glass's valence edge passes over one filled level for every 20 anions, which in oxides usually puts it 0.2 to 0.7 eV under the highest, and with nitrogen can put it further. Its conduction edge passes over up to as many empty levels that are spread over fewer than ten atoms.", "run_times": ["r²SCAN and HSE06 on the channel in our DFT code, 2 runs (3 to 12 atoms): 22 to 28 s each on 16 vCPUs (AMD EPYC, Intel Xeon).", "melt, quench and vibrations of the glass with PET-MAD, 6 runs (104 atoms): 2,492 to 2,646 s each on 4 vCPUs (AMD EPYC).", "r²SCAN relaxation of the glass in our DFT code, 6 runs (104 atoms): 141 to 782 s each on 16 vCPUs (AMD EPYC, Intel Xeon).", "levels of the glass in our DFT code, once with HSE06 and twice with dielectric-dependent PBE0, 6 runs (104 atoms): 577 to 1,160 s each on 16 vCPUs (AMD EPYC, Intel Xeon).", "melt and quench of the film with PET-MAD, 16 runs (116 atoms): 1,221 to 2,185 s each on 4 vCPUs (AMD EPYC, Intel Xeon).", "relaxation of the sheet on the film with PET-MAD and D3, 16 runs (152 atoms): 418 to 865 s each on 4 vCPUs (AMD EPYC).", "r²SCAN+rVV10 relaxation of the stack in our DFT code, 15 runs (152 atoms): 86 to 176 s each on 16 vCPUs (AMD EPYC).", "r²SCAN+rVV10 relaxation of the stack in our DFT code, with no result as it stopped with an error, 2 runs: 186 to 272 s each on 16 vCPUs (AMD EPYC)."]}